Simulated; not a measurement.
{"formula": "Ba2Ca(BO3)2", "space_group": "C2/m", "property": "spin–orbit splittings at the band edges", "method": {"name": "r²SCAN with spin–orbit coupling", "program": "dft", "known_error": "In our tests on 11 semiconductors with no atom heavier than tellurium, r²SCAN's split-off energies were typically 5% under the measured ones (in Carrier and Wei, arXiv:cond-mat/0403409), while its gaps are usually too narrow, and its spin splittings have had only one test against measurement (Sakano et al., arXiv:1205.3005)."}, "notes": ["The bands, and so the gap, were made self-consistent with spin–orbit coupling, with no atom moved.", "The crystal has an inversion, which with time reversal keeps every level twofold, so no band's spins are split.", "The remaining notes are on the crystal's structure and ground state.", "The gap in r²SCAN is typically 20 to 30% too narrow, by our tests."], "structure": {"cell": {"a": 9.675, "b": 5.446, "c": 6.642, "beta": 119.55}, "sites": [["Ba", "4i", 0.2115, 0, 0.6846], ["Ca", "2a", 0, 0, 0], ["B", "4i", 0.4372, 0, 0.2449], ["O", "4i", 0.2772, 0, 0.1759], ["O", "8j", 0.0176, 0.2805, 0.2733]], "relaxed_in": "r²SCAN", "starting_structure": "a measured one from the Crystallography Open Database"}, "values": {"r²SCAN_gap_without_the_coupling_eV": 4.81, "r²SCAN_gap_with_the_coupling_eV": 4.82, "valence_top_at": "Γ", "conduction_bottom_at": "Γ", "valence_spin_splitting_meV": 0, "valence_spin_splitting_coefficient_α_eV_Å": 0, "conduction_spin_splitting_meV": 0, "conduction_spin_splitting_coefficient_α_eV_Å": 0}, "ground_state": {"method": "r²SCAN", "program": "dft", "energy_above_hull_meV_per_atom": 0, "magnetic_order": "none"}, "notes_on_the_results": {"notes": ["Without the coupling, neither edge is a threefold level that lies clear of the other bands, so no split-off energy is given."]}, "run_times": {"this_property": ["r²SCAN+SOC single point with band energies (11 atoms, 60 k-points, with a search for the band edges): 36 s on 16 vCPUs (AMD EPYC)."]}}